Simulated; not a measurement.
{"formula": "Ca2YPt2", "space_group": "P4/mbm", "property": "orbital make-up of the electronic states", "method": {"name": "r²SCAN, with Löwdin's projections of the states", "program": "our DFT code", "known_error": "In our tests on 61 crystals, our DFT code and VASP agreed within 0.05 eV on a centre and 1 point on a share nine times in ten, but another choice of orbitals often changes a share by 10 to 60% of itself, and typically moves a centre by 0.1 eV, or by 0.3 for an early metal's d and 0.7 for a metal's p."}, "notes": ["Our DFT code projects the states on free atoms' orbitals, made orthogonal by Löwdin's method, and our own script averages over energy, so counts and shares are approximate.", "A shell's centre is the mean energy of the middle 80% of its filled states, over all its element's atoms, and its marks are the means around their 10% and 90% points. Its count includes its share of the bonds, so a formally empty shell has one too.", "Energies are from the Fermi level, and states are counted down to −12 eV, or −17 for Y 4d. A shell may have gaps between its marks, so its centre is a mean and needn't be a level. Weight in a distant band can pull a mark far out, and the centre too.", "Densities of states are of both spins, and are converged to about 5%, except beside narrow peaks and in dips. Those at the Fermi level are averaged over about 0.1 eV, so beside a steep edge they take in its tail.", "The rest of the states lies in shells that aren't named, such as most elements' outer s, or in no orbital, as between the atoms. Most metals' empty p shells aren't projected on, so their neighbours' counts and shares take in part of that weight.", "The empty d shell of Ca is projected on for the shares, and not for the counts.", "The d shells of Ca and Y are wide enough to take in part of the neighbours' states, so their weight in the filled states and at the Fermi level can be too high.", "These states are calculated without spin–orbit coupling, which would split Pt 5d."], "values": {"filled_shells": {"Y 4d": {"electrons_per_atom": 2.1, "centre_eV": -2.1, "lower_mark_eV": -4.1, "upper_mark_eV": -0.2}, "Pt 5d": {"electrons_per_atom": 9.3, "centre_eV": -3.16, "lower_mark_eV": -4.0, "upper_mark_eV": -2.1}}, "states_at_the_fermi_level_per_eV_per_atom": 0.71, "mean_states_per_eV_per_atom_in_ranges_from_the_fermi_level": {"−1.5 to 0 eV": 0.42, "−0.3 to 0 eV": 0.59, "0 to 0.3 eV": 0.46, "0 to 1.5 eV": 0.73}, "shares_at_the_fermi_level_percent": {"Y 4d": 30, "Ca 3d": 21, "Pt 5d": 11, "the rest": 38}, "states_at_the_fermi_level_per_eV_per_atom_of_its_element": {"Ca 3d": 0.38, "Y 4d": 1.07, "Pt 5d": 0.2}}, "structure": {"cell": {"a": 7.428, "c": 4.4}, "sites": [["Ca", "4g", 0.1653, 0.6653, 0], ["Y", "2b", 0, 0, 0.5], ["Pt", "4h", 0.369, 0.869, 0.5]], "relaxed_in": "r²SCAN", "starting_structure": "a calculated one from the Alexandria database"}, "ground_state": {"method": "r²SCAN", "program": "our DFT code", "energy_above_hull_meV_per_atom": 96, "magnetic_order": "none"}, "notes_on_the_results": {"notes": ["Within 1.5 eV of the Fermi level the density of states, per eV and atom and averaged over about 0.1 eV, is highest (1.12) at the upper end of that range. Within 1.5 eV of the Fermi level it is lowest (0.17) at −0.40 eV."]}, "run_times": {"this_property": ["Our DFT code, r²SCAN single point with density of states, 2 runs (10 atoms, 200 k-points, 1,215-point k-mesh for the density of states): 12 to 19 s each on 16 vCPUs (AMD EPYC).", "Of these, the runs added for the analysis of the shells (methods run: r²SCAN) used 5.1 vCPU-minutes.", "Of these, the runs added for the analysis of the Fermi level (methods run: r²SCAN) used 3.2 vCPU-minutes.", "A calculation may also rest on runs that weren't added for it."]}}